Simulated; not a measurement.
{"material": "Tb on InAlP₂(110)", "family": "semiconductors under one contact", "design": {"semiconductor": "InAlP2", "face": "(110)", "contact": "Tb"}, "name": "Tb on InAlP₂(110)", "semiconductor": "InAlP2", "semiconductor_face": "(110)", "contact": "Tb", "contact_structure": "hcp", "contact_space_group": "P6_3/mmc", "spin": "none, so any magnetic order is left out", "terminating_element": null, "segregated_element": null, "method": "Periodic cells of alternating semiconductor and contact, each with two interfaces and its own orientation of the contact, which takes the strain. The learned potential PET-MAD chose each cell's endings and arrangement. Our DFT code then relaxed all but the semiconductor's middle in r²SCAN (PAW, 480 eV). A barrier joins r²SCAN's Fermi level to the bulk's HSE06 band edges through the electrostatic potential in that middle, with spin–orbit coupling in the valence edge. It and the interface energy are means of the cell's two interfaces. The interface energy is against the bulk semiconductor and the strained contact, whose strain energy is the learned potential's, at the chemical potentials given, which are in the middle of any range that is left free, and against the pure element for any added atoms. That with no reservoir has each cell at the potentials that favour it least, of those that the two crystals allow with the difference between the two mixed elements held as given. A relaxation has settled once its forces are under 0.12 eV/Å and the next step promises under 0.03 eV, or once they are under 0.35 eV/Å and two steps have gained under 0.03 eV.", "check_against_measurements": {"summary": "The calculated electron barriers were compared with 84 published values, for cleanly laid metals and a few silicides on 16 semiconductors, and their difference between two semiconductors under one contact was 0.42 eV off (root mean square), or 0.38 eV without two partly finished cases. Diamond, SiC, GaN and ZnO were then set aside, as their barriers had been 0.6 to 1.2 eV off in separate checks of changing the contact, and on the other eleven it was 0.30 eV off, against 0.58 eV for predicting none, with barriers that were 0.16 eV too low on average, and nearly 0.4 eV on ZnS, ZnTe and CdTe. The difference between two contacts on one III–V crystal was worse than predicting none, and so was that between two nitrides or other such compounds on Si or Ge. On Ge, counting a later comparison, six of the seven contacts that were calculated under 0.35 eV measure 0.49 to 0.60. The ordered alloys, InAs, GaSb, AlSb, AlP, BP, BAs, BeTe, CdSe, the polar faces of CdS, compound contacts on any of these but Si and Ge, hole barriers, interface energies and the effect of changing the face are unchecked.", "properties": {"electron barrier": {"bar": "missed, with an error in a change of 0.42 eV, against a bar of 0.40 and 1.50 for predicting no change, once two partly finished cases are counted", "least_change_taken_as_resolved": "0.45 eV"}}, "failed": {"a barrier's change between two contacts on one III–V crystal": "an error in a change of 0.22 eV, against a bar of 0.40 and 0.17 for predicting no change", "a barrier's change between two nitrides or other such compounds on Si or Ge": "an error in a change of 0.36 eV, against a bar of 0.40 and 0.26 for predicting no change"}}, "known_limit": "Where our DFT code holds a lanthanide's 4f shell in the core, it uses pslibrary's PAW files with an added f projector. That projector was set by agreement with VASP, so a repeat in VASP isn't wholly independent.", "notes": ["the 4f electrons of Tb are held in the core, as for a trivalent atom", "every interface is clean and at 0 K; the search lets the outer 3 to 4 Å of each crystal mix, which for a reactive metal can take up most or all of the contact, as that may be only 11 Å thick", "the search is short and can miss the lowest arrangement, and the barriers have no image lowering or band bending", "the k-mesh is shifted to leave out the zone's centre, so states at a band's very edge aren't sampled; a negative barrier means that the Fermi level lies in the band, and its size is rough", "VASP supplied the band edges' small steps from the k-mesh to the true extrema, and the spin–orbit shift", "the learned potential was given Y in place of Tb", "the two mixed elements' chemical potentials differ as the energies of formation of InP and AlP do, or as nearly as the contact allows", "InAlP₂ is an ordered crystal, which stands for the alloy with equal parts"], "caution": "Some of these results are doubtful; see the notes after them.", "electron_barrier_eV": 0.91, "hole_barrier_eV": 1.33, "hse06_band_gap_eV": 2.23, "interface_energy_J_per_m2": -2.81, "interface_energy_with_no_reservoir_J_per_m2": -2.64, "values_are": "means over the cells", "cells_without_a_result": 0, "barrier_standard_error_eV": 0.2, "barrier_standard_error_is": "from the difference between a cell's two interfaces", "chemical_potentials_against_the_elements_eV": {"In": -0.36, "Al": -1.1, "P": -0.36, "Tb": 0.0}, "cells": [{"contact_face": "(0001)", "contact_strains_percent": [4.0, -4.9], "area_angstrom2": 114.2, "formula": "Al34In35P76Tb52", "electron_barrier_eV": 0.83, "hole_barrier_eV": 1.4, "interface_energy_J_per_m2": -2.82, "rough_electron_barriers_at_the_semiconductors_upper_and_lower_faces_from_the_field_in_its_middle_eV": [1.13, 0.53], "k_mesh": [4, 2, 1], "largest_force_eV_per_angstrom": 0.059, "relaxation_settled": true, "thickest_mixed_layer_angstrom": 6.4, "contact_atoms": 52, "contact_atoms_over_3.6_angstrom_from_the_semiconductors": 10, "structure_from_the_learned_potential": {"lattice_angstrom": [[-8.024, 5.692, 0.0], [-4.012, -11.384, 0.0], [0.383, 5.714, 42.556]], "species": ["Tb", "Tb", "Tb", "Tb", "Tb", "Tb", "Tb", "Tb", "Tb", "Tb", "P", "P", "P", "In", "P", "P", "Tb", "P", "Tb", "Tb", "Tb", "Tb", "Tb", "Tb", "Tb", "P", "P", "In", "Tb", "Tb", "Al", "P", "Al", "In", "P", "In", "P", "In", "Tb", "P", "Al", "P", "P", "P", "Al", "Al", "Al", "Al", "P", "P", "In", "In", "In", "In", "In", "P", "P", "P", "P", "Al", "P", "Al", "P", "Al", "P", "Al", "P", "Al", "P", "In", "In", "In", "In", "In", "P", "P", "P", "P", "P", "Al", "P", "Al", "P", "Al", "P", "Al", "P", "Al", "P", "In", "In", "In", "In", "In", "P", "P", "P", "P", "P", "Al", "P", "Al", "P", "Al", "P", "Al", "P", "Al", "P", "In", "In", "In", "In", "In", "P", "P", "P", "P", "P", "Al", "P", "Al", "P", "Al", "P", "Al", "P", "Al", "P", "P", "P", "P", "P", "In", "In", "In", "P", "In", "In", "Al", "Al", "P", "P", "P", "Al", "Al", "Al", "P", "P", "In", "P", "P", "P", "Tb", "In", "Al", "Tb", "Tb", "P", "In", "P", "Al", "Tb", "Tb", "Tb", "Tb", "Tb", "Tb", "Tb", "Tb", "In", "In", "P", "P", "P", "P", "P", "Tb", "Tb", "Tb", "Tb", "Tb", "Tb", "Tb", "Tb", "Tb", "Tb", "Tb", "Tb", "Tb", "Tb", "Tb", "Tb", "Tb", "Tb", "Tb", "Tb"], "cartesian_positions_angstrom": [[-4.373, -9.31, -19.068], [-8.774, -5.047, -18.638], [-9.826, -1.023, -18.853], [-2.429, -3.202, -18.424], [-6.927, 1.238, -18.813], [-5.966, -2.162, -18.446], [-5.346, -6.326, -17.996], [-7.65, 4.793, -17.659], [-8.568, -8.256, -17.125], [-3.112, 0.238, -17.92], [-8.401, -2.684, -17.326], [-4.579, -3.918, -16.849], [-5.794, -8.87, -16.481], [-8.25, 2.088, -16.219], [-5.509, 0.105, -16.565], [-1.841, -1.47, -16.087], [-10.859, -3.292, -16.124], [-9.353, -5.84, -15.787], [-7.001, -4.225, -15.627], [-7.966, -0.843, -15.451], [-3.343, -5.375, -14.874], [-4.358, -1.895, -14.935], [-6.612, 3.829, -14.073], [-6.903, -7.173, -14.364], [-1.787, 0.565, -14.244], [-10.326, -2.04, -13.776], [-6.794, -2.377, -13.491], [-8.564, 1.477, -13.454], [-9.329, -4.484, -12.842], [-5.938, 0.264, -12.549], [-5.724, -4.485, -12.781], [-7.882, 5.51, -12.431], [-8.606, -1.197, -12.373], [-3.038, -3.442, -12.358], [-3.438, -0.814, -12.322], [-4.379, -7.054, -12.259], [-8.686, -7.2, -11.975], [-6.672, -8.896, -11.986], [-7.847, 3.096, -10.877], [-6.066, -4.557, -10.296], [-3.911, -10.884, -10.163], [-9.853, -4.116, -10.133], [-6.06, 1.14, -10.001], [-2.03, -4.304, -10.048], [-8.139, -5.802, -10.048], [-3.88, -0.062, -10.022], [-8.136, -0.184, -10.029], [-4.0, -5.761, -9.975], [-2.056, 1.415, -9.818], [-7.987, 4.463, -8.25], [-6.05, -2.972, -8.19], [-5.991, 2.817, -7.999], [-2.022, -2.809, -7.984], [-9.989, -2.825, -7.983], [-6.018, -8.411, -7.896], [-4.064, -1.354, -8.038], [-8.066, -6.975, -7.995], [-7.994, -1.327, -7.973], [-3.966, -6.976, -7.956], [-8.024, -5.692, -6.018], [-6.018, 1.294, -6.018], [-8.024, 0.0, -6.018], [-10.03, -4.398, -6.018], [-4.012, -5.692, -6.018], [-2.006, 1.294, -6.018], [-4.012, 0.0, -6.018], [-6.018, -4.398, -6.018], [-12.035, -5.692, -6.018], [-2.006, -4.398, -6.018], [-6.018, 2.846, -4.012], [-10.03, -2.846, -4.012], [-6.018, -8.538, -4.012], [-6.018, -2.846, -4.012], [-2.006, -2.846, -4.012], [-8.024, -6.986, -4.012], [-8.024, -1.294, -4.012], [-4.012, -6.986, -4.012], [-4.012, -1.294, -4.012], [-8.024, 4.398, -4.012], [-8.024, -5.692, -2.006], [-6.018, 1.294, -2.006], [-8.024, 0.0, -2.006], [-10.03, -4.398, -2.006], [-4.012, -5.692, -2.006], [-2.006, 1.294, -2.006], [-4.012, 0.0, -2.006], [-6.018, -4.398, -2.006], [-12.035, -5.692, -2.006], [-2.006, -4.398, -2.006], [-6.018, 2.846, 0.0], [-10.03, -2.846, 0.0], [-6.018, -8.538, 0.0], [-6.018, -2.846, 0.0], [-2.006, -2.846, 0.0], [-8.024, -6.986, 0.0], [-8.024, -1.294, 0.0], [-4.012, -6.986, 0.0], [-4.012, -1.294, 0.0], [-8.024, 4.398, 0.0], [-8.024, -5.692, 2.006], [-6.018, 1.294, 2.006], [-8.024, 0.0, 2.006], [-10.03, -4.398, 2.006], [-4.012, -5.692, 2.006], [-2.006, 1.294, 2.006], [-4.012, 0.0, 2.006], [-6.018, -4.398, 2.006], [-12.035, -5.692, 2.006], [-2.006, -4.398, 2.006], [-6.018, 2.846, 4.012], [-10.03, -2.846, 4.012], [-6.018, -8.538, 4.012], [-6.018, -2.846, 4.012], [-2.006, -2.846, 4.012], [-8.024, -6.986, 4.012], [-8.024, -1.294, 4.012], [-4.012, -6.986, 4.012], [-4.012, -1.294, 4.012], [-8.024, 4.398, 4.012], [-8.024, -5.692, 6.018], [-6.018, 1.294, 6.018], [-8.024, 0.0, 6.018], [-10.03, -4.398, 6.018], [-4.012, -5.692, 6.018], [-2.006, 1.294, 6.018], [-4.012, 0.0, 6.018], [-6.018, -4.398, 6.018], [-12.035, -5.692, 6.018], [-2.006, -4.398, 6.018], [-8.029, -7.062, 7.891], [-4.04, -1.406, 7.945], [-4.008, -6.934, 8.038], [-7.968, -1.257, 8.079], [-10.009, -2.707, 7.895], [-5.983, -8.491, 7.966], [-6.075, 2.869, 8.009], [-8.072, 4.406, 8.143], [-6.034, -2.972, 8.143], [-2.012, -2.92, 8.149], [-8.068, -5.797, 9.848], [-4.005, -0.061, 9.856], [-9.956, -4.381, 9.707], [-2.058, 1.32, 9.912], [-6.001, 1.33, 10.028], [-8.034, 0.025, 10.132], [-12.008, -5.493, 10.109], [-4.023, -5.833, 10.172], [-6.048, -4.511, 10.203], [-2.08, -4.389, 10.319], [-8.972, -7.348, 11.893], [-3.925, -1.244, 11.949], [-3.743, -7.41, 12.102], [-7.945, -1.138, 12.3], [-9.707, -3.691, 12.212], [-6.265, -9.273, 12.294], [-3.049, -3.517, 12.46], [-6.023, -2.98, 12.582], [-5.599, 0.903, 12.604], [-11.928, -5.538, 12.581], [-8.522, 1.928, 13.306], [-7.608, -5.318, 13.256], [-10.045, -0.629, 13.413], [-5.073, -5.88, 14.006], [-2.823, -0.666, 14.433], [-7.189, 4.219, 14.694], [-4.179, -9.223, 14.636], [-7.768, -7.947, 14.727], [-7.265, -0.309, 15.246], [-2.668, -4.237, 15.528], [-8.179, -4.191, 15.598], [-5.392, -2.998, 15.864], [-9.956, -1.739, 16.02], [-4.724, 1.0, 15.666], [-0.827, 0.062, 16.242], [-5.611, -7.508, 16.272], [-8.217, 2.116, 16.333], [-9.254, -6.541, 16.489], [-2.506, 1.635, 17.643], [-5.986, 2.573, 17.834], [-5.041, -0.743, 17.879], [-1.483, -1.834, 18.136], [-10.794, -4.966, 18.027], [-3.83, -7.295, 18.426], [-7.167, -6.284, 18.248], [-8.984, 0.366, 18.334], [-4.55, -3.851, 18.996], [-7.921, -2.627, 18.706], [-3.542, -0.875, 21.036], [-7.246, 4.084, 20.954], [-3.867, 2.756, 20.89], [-1.883, -3.814, 21.095], [-6.68, 0.566, 20.85], [-5.223, -6.225, 21.538], [-9.897, -1.647, 21.542], [-6.628, -2.644, 21.94], [-4.605, -9.828, 20.915], [-8.644, -5.162, 21.142]]}, "structure_relaxed_in_r2scan": {"lattice_angstrom": [[-8.024, 5.692, 0.0], [-4.012, -11.384, 0.0], [0.363, 5.764, 42.504]], "species": ["Tb", "Tb", "Tb", "Tb", "Tb", "Tb", "Tb", "Tb", "Tb", "Tb", "P", "P", "P", "In", "P", "P", "Tb", "P", "Tb", "Tb", "Tb", "Tb", "Tb", "Tb", "Tb", "P", "P", "In", "Tb", "Tb", "Al", "P", "Al", "In", "P", "In", "P", "In", "Tb", "P", "Al", "P", "P", "P", "Al", "Al", "Al", "Al", "P", "P", "In", "In", "In", "In", "In", "P", "P", "P", "P", "Al", "P", "Al", "P", "Al", "P", "Al", "P", "Al", "P", "In", "In", "In", "In", "In", "P", "P", "P", "P", "P", "Al", "P", "Al", "P", "Al", "P", "Al", "P", "Al", "P", "In", "In", "In", "In", "In", "P", "P", "P", "P", "P", "Al", "P", "Al", "P", "Al", "P", "Al", "P", "Al", "P", "In", "In", "In", "In", "In", "P", "P", "P", "P", "P", "Al", "P", "Al", "P", "Al", "P", "Al", "P", "Al", "P", "P", "P", "P", "P", "In", "In", "In", "P", "In", "In", "Al", "Al", "P", "P", "P", "Al", "Al", "Al", "P", "P", "In", "P", "P", "P", "Tb", "In", "Al", "Tb", "Tb", "P", "In", "P", "Al", "Tb", "Tb", "Tb", "Tb", "Tb", "Tb", "Tb", "Tb", "In", "In", "P", "P", "P", "P", "P", "Tb", "Tb", "Tb", "Tb", "Tb", "Tb", "Tb", "Tb", "Tb", "Tb", "Tb", "Tb", "Tb", "Tb", "Tb", "Tb", "Tb", "Tb", "Tb", "Tb"], "cartesian_positions_angstrom": [[-4.344, -9.357, -19.074], [-8.768, -5.094, -18.619], [-9.829, -1.149, -18.935], [-2.4, -3.249, -18.34], [-6.965, 1.157, -18.876], [-6.016, -2.28, -18.492], [-5.37, -6.36, -17.979], [-7.631, 4.774, -17.716], [-8.694, -8.453, -16.947], [-3.078, 0.195, -17.95], [-8.46, -2.731, -17.29], [-4.616, -3.957, -16.84], [-5.839, -8.902, -16.466], [-8.097, 2.096, -16.202], [-5.529, 0.01, -16.645], [-1.799, -1.491, -16.084], [-10.916, -3.37, -16.071], [-9.347, -5.859, -15.852], [-7.028, -4.226, -15.591], [-7.972, -0.885, -15.473], [-3.336, -5.374, -14.878], [-4.343, -1.925, -15.007], [-6.573, 3.947, -14.039], [-6.856, -7.18, -14.334], [-1.811, 0.527, -14.215], [-10.281, -2.041, -13.786], [-6.733, -2.3, -13.46], [-8.579, 1.52, -13.476], [-9.161, -4.385, -12.774], [-5.767, 0.458, -12.78], [-5.755, -4.475, -12.799], [-7.84, 5.592, -12.401], [-8.558, -1.122, -12.4], [-3.053, -3.5, -12.329], [-3.433, -0.895, -12.288], [-4.341, -7.106, -12.286], [-8.709, -7.169, -11.911], [-6.72, -8.884, -11.985], [-7.887, 3.145, -10.876], [-6.081, -4.583, -10.299], [-3.926, -10.84, -10.132], [-9.862, -4.11, -10.08], [-6.076, 1.147, -10.096], [-2.038, -4.327, -10.014], [-8.164, -5.795, -10.007], [-3.922, -0.085, -10.035], [-8.131, -0.174, -10.037], [-4.009, -5.816, -9.986], [-2.097, 1.385, -9.83], [-7.992, 4.474, -8.242], [-6.055, -2.998, -8.212], [-5.996, 2.791, -8.038], [-2.035, -2.793, -7.989], [-9.98, -2.798, -7.968], [-6.028, -8.432, -7.913], [-4.09, -1.35, -8.037], [-8.071, -6.993, -7.976], [-7.974, -1.312, -7.975], [-3.983, -6.988, -7.945], [-8.024, -5.692, -6.018], [-6.018, 1.294, -6.018], [-8.024, 0.0, -6.018], [-10.03, -4.398, -6.018], [-4.012, -5.692, -6.018], [-2.006, 1.294, -6.018], [-4.012, 0.0, -6.018], [-6.018, -4.398, -6.018], [-12.035, -5.692, -6.018], [-2.006, -4.398, -6.018], [-6.018, 2.846, -4.012], [-10.03, -2.846, -4.012], [-6.018, -8.538, -4.012], [-6.018, -2.846, -4.012], [-2.006, -2.846, -4.012], [-8.024, -6.986, -4.012], [-8.024, -1.294, -4.012], [-4.012, -6.986, -4.012], [-4.012, -1.294, -4.012], [-8.024, 4.398, -4.012], [-8.024, -5.692, -2.006], [-6.018, 1.294, -2.006], [-8.024, 0.0, -2.006], [-10.03, -4.398, -2.006], [-4.012, -5.692, -2.006], [-2.006, 1.294, -2.006], [-4.012, 0.0, -2.006], [-6.018, -4.398, -2.006], [-12.035, -5.692, -2.006], [-2.006, -4.398, -2.006], [-6.018, 2.846, 0.0], [-10.03, -2.846, 0.0], [-6.018, -8.538, 0.0], [-6.018, -2.846, 0.0], [-2.006, -2.846, 0.0], [-8.024, -6.986, 0.0], [-8.024, -1.294, 0.0], [-4.012, -6.986, 0.0], [-4.012, -1.294, 0.0], [-8.024, 4.398, 0.0], [-8.024, -5.692, 2.006], [-6.018, 1.294, 2.006], [-8.024, 0.0, 2.006], [-10.03, -4.398, 2.006], [-4.012, -5.692, 2.006], [-2.006, 1.294, 2.006], [-4.012, 0.0, 2.006], [-6.018, -4.398, 2.006], [-12.035, -5.692, 2.006], [-2.006, -4.398, 2.006], [-6.018, 2.846, 4.012], [-10.03, -2.846, 4.012], [-6.018, -8.538, 4.012], [-6.018, -2.846, 4.012], [-2.006, -2.846, 4.012], [-8.024, -6.986, 4.012], [-8.024, -1.294, 4.012], [-4.012, -6.986, 4.012], [-4.012, -1.294, 4.012], [-8.024, 4.398, 4.012], [-8.024, -5.692, 6.018], [-6.018, 1.294, 6.018], [-8.024, 0.0, 6.018], [-10.03, -4.398, 6.018], [-4.012, -5.692, 6.018], [-2.006, 1.294, 6.018], [-4.012, 0.0, 6.018], [-6.018, -4.398, 6.018], [-12.035, -5.692, 6.018], [-2.006, -4.398, 6.018], [-8.017, -7.057, 7.888], [-4.041, -1.402, 7.947], [-4.014, -6.942, 8.03], [-7.963, -1.246, 8.078], [-10.005, -2.703, 7.904], [-5.986, -8.507, 7.981], [-6.06, 2.887, 7.991], [-8.069, 4.409, 8.139], [-6.04, -2.969, 8.142], [-2.01, -2.914, 8.141], [-8.058, -5.814, 9.874], [-3.989, -0.056, 9.856], [-9.957, -4.411, 9.689], [-2.05, 1.314, 9.936], [-5.981, 1.36, 10.015], [-8.011, 0.042, 10.124], [-12.011, -5.504, 10.121], [-4.001, -5.842, 10.159], [-6.028, -4.539, 10.173], [-2.07, -4.394, 10.289], [-8.936, -7.382, 11.891], [-3.901, -1.262, 11.934], [-3.743, -7.381, 12.097], [-7.919, -1.149, 12.246], [-9.738, -3.703, 12.194], [-6.261, -9.197, 12.304], [-3.007, -3.496, 12.397], [-6.033, -3.04, 12.533], [-5.572, 0.884, 12.585], [-11.988, -5.534, 12.585], [-8.496, 1.919, 13.279], [-7.596, -5.321, 13.289], [-10.009, -0.63, 13.39], [-5.068, -5.94, 14.103], [-2.75, -0.59, 14.399], [-7.232, 4.247, 14.737], [-4.158, -9.232, 14.663], [-7.789, -7.978, 14.75], [-7.287, -0.267, 15.23], [-2.674, -4.177, 15.453], [-8.28, -4.137, 15.57], [-5.452, -3.029, 15.898], [-10.034, -1.621, 16.009], [-4.71, 0.972, 15.695], [-0.816, 0.079, 16.27], [-5.631, -7.596, 16.303], [-8.232, 2.106, 16.322], [-9.258, -6.504, 16.458], [-2.534, 1.588, 17.72], [-6.005, 2.628, 17.843], [-5.044, -0.755, 17.875], [-1.456, -1.845, 18.163], [-10.8, -5.064, 18.162], [-3.843, -7.421, 18.464], [-7.162, -6.265, 18.214], [-9.048, 0.353, 18.349], [-4.488, -3.901, 18.931], [-7.931, -2.634, 18.658], [-3.598, -0.933, 21.004], [-7.213, 4.104, 20.918], [-3.881, 2.779, 20.88], [-1.899, -3.85, 21.091], [-6.648, 0.62, 20.861], [-5.166, -6.202, 21.474], [-9.895, -1.739, 21.486], [-6.634, -2.631, 21.838], [-4.765, -9.89, 20.939], [-8.499, -5.2, 21.199]]}}, {"contact_face": "(0001)", "contact_strains_percent": [5.9, -6.7], "area_angstrom2": 91.3, "formula": "Al24In26P55Tb39", "electron_barrier_eV": 0.98, "hole_barrier_eV": 1.25, "interface_energy_J_per_m2": -2.79, "rough_electron_barriers_at_the_semiconductors_upper_and_lower_faces_from_the_field_in_its_middle_eV": [0.71, 1.25], "k_mesh": [4, 2, 1], "largest_force_eV_per_angstrom": 0.094, "relaxation_settled": true, "thickest_mixed_layer_angstrom": 5.7, "contact_atoms": 39, "contact_atoms_over_3.6_angstrom_from_the_semiconductors": 6, "structure_from_the_learned_potential": {"lattice_angstrom": [[4.012, 5.692, 0.0], [-12.035, 5.692, 0.0], [4.728, 0.678, 38.945]], "species": ["Tb", "Tb", "Tb", "Tb", "Tb", "Tb", "Tb", "Tb", "P", "P", "P", "In", "In", "In", "Tb", "Al", "Tb", "Tb", "Tb", "Tb", "Tb", "P", "P", "P", "P", "Tb", "P", "Tb", "P", "Al", "P", "Al", "Al", "In", "In", "In", "P", "In", "P", "P", "P", "Al", "P", "Al", "P", "Al", "P", "Al", "P", "In", "In", "In", "In", "P", "P", "P", "P", "Al", "P", "Al", "P", "Al", "P", "Al", "P", "In", "In", "In", "In", "P", "P", "P", "P", "Al", "P", "Al", "P", "Al", "P", "Al", "P", "In", "In", "In", "In", "P", "P", "P", "P", "Al", "P", "Al", "P", "Al", "P", "Al", "P", "P", "P", "P", "In", "P", "In", "In", "In", "Al", "Al", "P", "Al", "P", "Al", "P", "In", "P", "Tb", "Tb", "Tb", "P", "Tb", "Tb", "Tb", "Tb", "Tb", "P", "P", "In", "In", "P", "Tb", "Tb", "Tb", "Tb", "Tb", "Tb", "Tb", "P", "Tb", "Tb", "Tb", "Tb", "Tb", "Tb", "Tb", "Tb"], "cartesian_positions_angstrom": [[1.348, 5.33, -18.394], [-7.643, 11.268, -17.366], [-5.104, 2.474, -16.761], [-1.288, 2.902, -17.03], [-6.158, 7.093, -16.608], [-3.38, 5.419, -16.321], [-4.452, 10.165, -16.327], [-9.665, 8.063, -16.564], [-3.461, 7.89, -15.127], [-0.626, 5.51, -16.409], [0.117, 1.695, -15.085], [-7.459, 9.379, -14.928], [-3.211, 3.048, -14.234], [-7.983, 6.622, -14.046], [1.835, 5.737, -14.897], [-10.582, 5.949, -13.831], [-5.869, 4.425, -13.692], [-1.516, 6.348, -13.411], [-5.194, 8.112, -12.871], [-0.621, 2.558, -12.328], [-8.879, 8.965, -12.113], [0.967, 4.782, -12.586], [-2.678, 8.516, -11.718], [-5.274, 5.903, -11.291], [-1.76, 5.039, -11.045], [-4.012, 3.521, -10.661], [-6.504, 9.396, -10.761], [-8.037, 5.311, -10.689], [-1.912, 1.302, -10.13], [-3.24, 6.7, -10.25], [-10.155, 7.334, -10.339], [0.398, 5.335, -10.21], [-7.708, 11.343, -9.896], [-2.19, 8.308, -8.163], [-1.983, 2.823, -8.007], [-10.037, 8.494, -8.052], [-4.097, 4.274, -8.039], [-5.986, 8.723, -8.066], [0.036, 4.379, -8.01], [-8.082, 10.12, -7.907], [-7.94, 4.501, -8.027], [-8.024, 5.692, -6.018], [-6.018, 6.986, -6.018], [-4.012, 5.692, -6.018], [-2.006, 6.986, -6.018], [-12.035, 5.692, -6.018], [-10.03, 6.986, -6.018], [0.0, 5.692, -6.018], [-2.006, 1.294, -6.018], [-6.018, 8.538, -4.012], [-6.018, 2.846, -4.012], [2.006, 2.846, -4.012], [-2.006, 2.846, -4.012], [-8.024, 4.398, -4.012], [-4.012, 4.398, -4.012], [-8.024, 10.09, -4.012], [0.0, 4.398, -4.012], [-8.024, 5.692, -2.006], [-6.018, 6.986, -2.006], [-4.012, 5.692, -2.006], [-2.006, 6.986, -2.006], [-12.035, 5.692, -2.006], [-10.03, 6.986, -2.006], [0.0, 5.692, -2.006], [-2.006, 1.294, -2.006], [-6.018, 8.538, 0.0], [-6.018, 2.846, 0.0], [2.006, 2.846, 0.0], [-2.006, 2.846, 0.0], [-8.024, 4.398, 0.0], [-4.012, 4.398, 0.0], [-8.024, 10.09, 0.0], [0.0, 4.398, 0.0], [-8.024, 5.692, 2.006], [-6.018, 6.986, 2.006], [-4.012, 5.692, 2.006], [-2.006, 6.986, 2.006], [-12.035, 5.692, 2.006], [-10.03, 6.986, 2.006], [0.0, 5.692, 2.006], [-2.006, 1.294, 2.006], [-6.018, 8.538, 4.012], [-6.018, 2.846, 4.012], [2.006, 2.846, 4.012], [-2.006, 2.846, 4.012], [-8.024, 4.398, 4.012], [-4.012, 4.398, 4.012], [-8.024, 10.09, 4.012], [0.0, 4.398, 4.012], [-8.024, 5.692, 6.018], [-6.018, 6.986, 6.018], [-4.012, 5.692, 6.018], [-2.006, 6.986, 6.018], [-12.035, 5.692, 6.018], [-10.03, 6.986, 6.018], [0.0, 5.692, 6.018], [-2.006, 1.294, 6.018], [-0.016, 4.296, 7.896], [-3.908, 4.297, 7.972], [-8.04, 10.142, 8.117], [-2.061, 8.673, 7.899], [-8.092, 4.471, 8.055], [-6.024, 8.557, 7.968], [-10.005, 8.446, 8.163], [-1.951, 2.658, 8.152], [-3.86, 5.712, 9.84], [-0.295, 5.611, 9.804], [-2.022, 7.251, 9.951], [-8.234, 11.35, 10.248], [-5.967, 6.789, 9.885], [-8.222, 5.461, 10.293], [1.722, 6.833, 10.357], [-10.371, 7.518, 10.783], [-0.922, 4.257, 11.561], [-4.125, 2.799, 11.671], [-7.627, 8.52, 10.896], [-4.069, 8.089, 11.748], [-4.077, 5.394, 12.176], [1.59, 4.669, 12.468], [-0.76, 2.015, 12.982], [-10.195, 5.307, 12.85], [-6.636, 5.646, 13.076], [-1.879, 5.338, 13.861], [-6.282, 8.336, 13.37], [-8.54, 11.073, 14.328], [-2.154, 8.448, 14.156], [-3.414, 2.289, 14.645], [0.712, 3.236, 15.026], [-8.427, 8.475, 15.104], [-4.735, 8.695, 15.698], [1.451, 5.602, 16.298], [-11.061, 6.266, 16.391], [-1.412, 3.395, 16.86], [-4.674, 4.754, 16.341], [-1.698, 7.117, 16.991], [-8.636, 5.715, 15.11], [-4.311, 6.342, 19.362], [-6.815, 3.563, 19.493], [-6.663, 9.049, 18.782], [2.986, 6.374, 19.5], [-0.706, 5.504, 19.701], [-7.81, 6.097, 17.747], [1.722, 3.149, 18.746], [-3.457, 3.05, 19.565]]}, "structure_relaxed_in_r2scan": {"lattice_angstrom": [[4.012, 5.692, 0.0], [-12.035, 5.692, 0.0], [4.749, 0.602, 38.924]], "species": ["Tb", "Tb", "Tb", "Tb", "Tb", "Tb", "Tb", "Tb", "P", "P", "P", "In", "In", "In", "Tb", "Al", "Tb", "Tb", "Tb", "Tb", "Tb", "P", "P", "P", "P", "Tb", "P", "Tb", "P", "Al", "P", "Al", "Al", "In", "In", "In", "P", "In", "P", "P", "P", "Al", "P", "Al", "P", "Al", "P", "Al", "P", "In", "In", "In", "In", "P", "P", "P", "P", "Al", "P", "Al", "P", "Al", "P", "Al", "P", "In", "In", "In", "In", "P", "P", "P", "P", "Al", "P", "Al", "P", "Al", "P", "Al", "P", "In", "In", "In", "In", "P", "P", "P", "P", "Al", "P", "Al", "P", "Al", "P", "Al", "P", "P", "P", "P", "In", "P", "In", "In", "In", "Al", "Al", "P", "Al", "P", "Al", "P", "In", "P", "Tb", "Tb", "Tb", "P", "Tb", "Tb", "Tb", "Tb", "Tb", "P", "P", "In", "In", "P", "Tb", "Tb", "Tb", "Tb", "Tb", "Tb", "Tb", "P", "Tb", "Tb", "Tb", "Tb", "Tb", "Tb", "Tb", "Tb"], "cartesian_positions_angstrom": [[1.258, 5.33, -18.371], [-7.664, 11.246, -17.405], [-5.141, 2.465, -16.74], [-1.301, 2.872, -17.096], [-6.124, 7.104, -16.655], [-3.406, 5.385, -16.299], [-4.436, 10.231, -16.341], [-9.685, 8.051, -16.542], [-3.511, 7.903, -15.157], [-0.684, 5.495, -16.36], [0.074, 1.666, -15.091], [-7.448, 9.38, -14.936], [-3.222, 3.022, -14.259], [-7.914, 6.652, -14.022], [1.782, 5.712, -14.944], [-10.496, 5.943, -13.93], [-5.85, 4.424, -13.715], [-1.543, 6.363, -13.435], [-5.171, 8.12, -12.846], [-0.626, 2.562, -12.403], [-8.896, 8.946, -12.129], [0.973, 4.82, -12.563], [-2.698, 8.532, -11.722], [-5.247, 5.881, -11.294], [-1.76, 4.997, -11.088], [-4.061, 3.474, -10.629], [-6.525, 9.405, -10.766], [-8.049, 5.333, -10.652], [-1.918, 1.304, -10.152], [-3.208, 6.669, -10.263], [-10.175, 7.328, -10.331], [0.384, 5.339, -10.213], [-7.749, 11.361, -9.876], [-2.194, 8.264, -8.185], [-1.96, 2.82, -8.024], [-10.036, 8.502, -8.047], [-4.086, 4.276, -8.04], [-5.985, 8.71, -8.088], [0.044, 4.402, -8.021], [-8.074, 10.118, -7.904], [-7.932, 4.49, -8.017], [-8.024, 5.692, -6.018], [-6.018, 6.986, -6.018], [-4.012, 5.692, -6.018], [-2.006, 6.986, -6.018], [-12.035, 5.692, -6.018], [-10.03, 6.986, -6.018], [0.0, 5.692, -6.018], [-2.006, 1.294, -6.018], [-6.018, 8.538, -4.012], [-6.018, 2.846, -4.012], [2.006, 2.846, -4.012], [-2.006, 2.846, -4.012], [-8.024, 4.398, -4.012], [-4.012, 4.398, -4.012], [-8.024, 10.09, -4.012], [0.0, 4.398, -4.012], [-8.024, 5.692, -2.006], [-6.018, 6.986, -2.006], [-4.012, 5.692, -2.006], [-2.006, 6.986, -2.006], [-12.035, 5.692, -2.006], [-10.03, 6.986, -2.006], [0.0, 5.692, -2.006], [-2.006, 1.294, -2.006], [-6.018, 8.538, 0.0], [-6.018, 2.846, 0.0], [2.006, 2.846, 0.0], [-2.006, 2.846, 0.0], [-8.024, 4.398, 0.0], [-4.012, 4.398, 0.0], [-8.024, 10.09, 0.0], [0.0, 4.398, 0.0], [-8.024, 5.692, 2.006], [-6.018, 6.986, 2.006], [-4.012, 5.692, 2.006], [-2.006, 6.986, 2.006], [-12.035, 5.692, 2.006], [-10.03, 6.986, 2.006], [0.0, 5.692, 2.006], [-2.006, 1.294, 2.006], [-6.018, 8.538, 4.012], [-6.018, 2.846, 4.012], [2.006, 2.846, 4.012], [-2.006, 2.846, 4.012], [-8.024, 4.398, 4.012], [-4.012, 4.398, 4.012], [-8.024, 10.09, 4.012], [0.0, 4.398, 4.012], [-8.024, 5.692, 6.018], [-6.018, 6.986, 6.018], [-4.012, 5.692, 6.018], [-2.006, 6.986, 6.018], [-12.035, 5.692, 6.018], [-10.03, 6.986, 6.018], [0.0, 5.692, 6.018], [-2.006, 1.294, 6.018], [-0.017, 4.297, 7.897], [-3.916, 4.327, 7.991], [-8.022, 10.149, 8.125], [-2.046, 8.661, 7.922], [-8.086, 4.465, 8.051], [-6.011, 8.544, 7.979], [-9.997, 8.476, 8.153], [-1.967, 2.684, 8.138], [-3.863, 5.73, 9.87], [-0.287, 5.608, 9.802], [-1.999, 7.242, 9.979], [-8.22, 11.375, 10.256], [-5.979, 6.773, 9.933], [-8.194, 5.446, 10.269], [1.746, 6.833, 10.292], [-10.396, 7.556, 10.776], [-0.931, 4.214, 11.514], [-4.038, 2.826, 11.62], [-7.669, 8.569, 10.832], [-4.078, 8.129, 11.747], [-4.073, 5.415, 12.217], [1.616, 4.733, 12.414], [-0.736, 2.043, 13.044], [-10.244, 5.283, 12.849], [-6.685, 5.648, 13.02], [-1.812, 5.361, 13.861], [-6.308, 8.328, 13.349], [-8.563, 11.101, 14.34], [-2.142, 8.473, 14.143], [-3.425, 2.284, 14.587], [0.689, 3.318, 15.032], [-8.458, 8.474, 15.088], [-4.728, 8.713, 15.688], [1.465, 5.649, 16.342], [-11.066, 6.272, 16.397], [-1.432, 3.365, 16.862], [-4.719, 4.75, 16.366], [-1.721, 7.09, 16.953], [-8.656, 5.724, 15.085], [-4.278, 6.348, 19.373], [-6.794, 3.531, 19.436], [-6.714, 9.046, 18.7], [2.997, 6.332, 19.504], [-0.664, 5.502, 19.69], [-7.838, 6.072, 17.759], [1.707, 3.153, 18.748], [-3.466, 3.081, 19.529]]}}], "notes_on_the_results": {"notes": ["in cells 1 and 2 the two interfaces together are rich in the semiconductor's anions, as the search could choose among a face's endings and add atoms; a real contact with fewer to draw on could have another barrier", "in all of its cells the two crystals have mixed, so the interface isn't abrupt: the barrier there is that of the mixed layer found, and not of the contact's own crystal and face, and the interface energy includes the heat of that reaction, as far as this thin cell and short search let it go", "the search could add or remove atoms at the chemical potentials given, as if from a reservoir, and the interface energy includes what that gained; had the two crystals been their only source, with pure elements left over or the alloy's proportions shifted, the same cells would give −2.64 J/m², or less if those elements reacted in turn", "in cells 1 and 2 the thin contact has sheared, changed its structure or lost its order, as most atoms in its middle have left its crystal's sites, and the interface energy includes what that gained"]}, "run_times": ["structure search with the learned potential PET-MAD, 3 runs (144 to 197 atoms): 658 to 954 s each on 16 vCPUs (AMD EPYC).", "r²SCAN relaxation in our DFT code, 2 runs (144 to 197 atoms): 267 to 324 s each on 16 vCPUs (AMD EPYC, Intel Xeon).", "r²SCAN single point in our DFT code (197 atoms): 419 s on 60 vCPUs (AMD EPYC).", "r²SCAN single point in our DFT code (144 atoms): 211 s on 16 vCPUs (Intel Xeon)."]}